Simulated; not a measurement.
{"formula": "Ba6BiP2Br3", "space_group": "C2/m", "property": "orbital make-up of the electronic states", "method": {"name": "r²SCAN+rVV10, with Löwdin's projections of the states", "program": "our DFT code", "known_error": "In our tests on 61 crystals, our DFT code and VASP agreed within 0.05 eV on a centre and 1 point on a share nine times in ten, but another choice of orbitals often changes a share by 10 to 60% of itself, and typically moves a centre by 0.1 eV, or by 0.3 for an early metal's d and 0.7 for a metal's p."}, "notes": ["Our DFT code projects the states on free atoms' orbitals, made orthogonal by Löwdin's method, and our own script averages over energy, so counts and shares are approximate.", "A shell's centre is the mean energy of the middle 80% of its filled states, over all its element's atoms, and its marks are the means around their 10% and 90% points. Its count includes its share of the bonds, so a formally empty shell has one too.", "Energies are from the valence-band top, and states are counted down to −17 eV. A shell may have gaps between its marks, so its centre is a mean and needn't be a level. Weight in a distant band can pull a mark far out, and the centre too.", "The shares of the highest filled and the lowest empty state are means over any states that are degenerate with them. Those within 0.3 eV can differ, since a flatter band nearby can outweigh that state.", "The rest of the states lies in shells that aren't named, such as most elements' outer s, or in no orbital, as between the atoms. Most metals' empty p shells aren't projected on, so their neighbours' counts and shares take in part of that weight.", "The empty d shell of Ba is projected on for the shares, and not for the counts.", "The d shell of Ba is wide enough to take in part of the neighbours' states, so its weight in the filled states can be too high.", "These states are calculated without spin–orbit coupling, which would split Ba 5p, Bi 6p and Br 4p, and could mix or swap the make-up of the band edges.", "The remaining notes are on the crystal's structure and ground state.", "The ground state's two gaps alone don't show whether spin–orbit coupling has inverted the bands.", "Without spin–orbit coupling, the gap in r²SCAN+rVV10 of a compound of Pb, Bi or Po can be far wider than the real one, as it is in PbTe and Bi₂Te₃.", "With spin–orbit coupling a gap in r²SCAN+rVV10 is usually too narrow, unless the bands are inverted, so it needn't be nearer the real one than the gap without."], "structure": {"cell": {"a": 20.827, "b": 4.793, "c": 9.564, "beta": 102.66}, "sites": [["Ba", "4i", 0.1669, 0, 0.1132], ["Ba", "4i", 0.1752, 0, 0.5659], ["Ba", "4i", 0.4888, 0, 0.7474], ["Bi", "2a", 0, 0, 0], ["P", "4i", 0.3314, 0, 0.6605], ["Br", "2c", 0, 0, 0.5], ["Br", "4i", 0.3341, 0, 0.1669]], "relaxed_in": "r²SCAN+rVV10", "starting_structure": "a calculated one from the Alexandria database"}, "values": {"filled_shells": {"Ba 5p": {"electrons_per_atom": 6.0, "centre_eV": -13.53, "lower_mark_eV": -13.8, "upper_mark_eV": -13.4}, "Bi 6s": {"electrons_per_atom": 1.8, "centre_eV": -9.2, "lower_mark_eV": -10.4, "upper_mark_eV": -9.2}, "Bi 6p": {"electrons_per_atom": 5.0, "centre_eV": -0.71, "lower_mark_eV": -1.7, "upper_mark_eV": -0.3}, "P 3p": {"electrons_per_atom": 5.0, "centre_eV": -1.03, "lower_mark_eV": -1.4, "upper_mark_eV": -0.7}, "Br 4p": {"electrons_per_atom": 5.8, "centre_eV": -4.74, "lower_mark_eV": -5.1, "upper_mark_eV": -4.5}}, "shares_within_0.3_eV_of_the_valence_band_top_percent": {"Bi 6p": 63, "Ba 5d": 32, "P 3p": 1, "Br 4p": 1, "the rest": 3}, "shares_within_0.3_eV_of_the_conduction_band_bottom_percent": {"Ba 5d": 94, "P 3p": 1, "Bi 6p": 1, "Br 4p": 1, "the rest": 4}, "shares_of_the_highest_filled_state_percent": {"Bi 6p": 68, "Ba 5d": 28, "Br 4p": 2, "the rest": 2}, "shares_of_the_lowest_empty_state_percent": {"Ba 5d": 97, "the rest": 3}}, "ground_state": {"method": "r²SCAN+rVV10", "program": "our DFT code", "energy_above_hull_meV_per_atom": 32, "magnetic_order": "none"}, "notes_on_the_results": {"notes": ["The highest energy at which Ba 5p holds most of the states is −13.35 eV, and the next band begins 4.05 eV above that."]}, "run_times": {"this_property": ["Our DFT code, r²SCAN+rVV10 single point with density of states, 2 runs (12 atoms, 196 k-points, 864-point k-mesh for the density of states): 66 s to 2.6 min each on 16 vCPUs.", "Of these, the runs added for the analysis of the shells (methods run: r²SCAN+rVV10) used 42 vCPU-minutes.", "Of these, the runs added for the analysis of the band edges (methods run: r²SCAN+rVV10) used 18 vCPU-minutes.", "A calculation may also rest on runs that weren't added for it."]}}